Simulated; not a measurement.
{"formula": "NaLiSO4", "space_group": "P31c", "property": "band gap under pressure", "method": {"name": "r²SCAN, from cells of slightly less and more volume with the shape and atoms relaxed, at 0 K", "program": "dft", "known_error": "In our tests of r²SCAN on nine mostly stiff crystals without moments, the gap's dE/d ln V was on average 1.0 eV from the measured one and its dE/dP 7 meV per GPa, though a soft crystal's error per GPa can be many times that."}, "notes": ["The remaining notes are on the crystal's structure and ground state.", "The gap in r²SCAN is typically 20 to 30% too narrow, by our tests."], "values": {"gap_slope_with_pressure_meV_per_GPa": 85.4, "gap_slope_with_log_volume_eV": -3.71, "least_direct_gap_slope_with_log_volume_eV": -3.71, "hydrostatic_bulk_modulus_GPa": 43.5}, "structure": {"cell": {"a": 7.597, "c": 9.835}, "sites": [["Na", "6c", 0.0263, 0.4813, 0], ["Li", "6c", 0.037, 0.791, 0.2287], ["S", "2a", 0, 0, 0.4885], ["S", "2b", "1/3", "2/3", 0.2947], ["S", "2b", "1/3", "2/3", 0.7261], ["O", "2a", 0, 0, 0.3351], ["O", "2b", "1/3", "2/3", 0.1448], ["O", "2b", "1/3", "2/3", 0.8762], ["O", "6c", 0.0983, 0.2119, 0.0383], ["O", "6c", 0.1593, 0.6831, 0.6748], ["O", "6c", 0.2293, 0.7742, 0.347]], "relaxed_in": "r²SCAN", "starting_structure": "a measured one from the Crystallography Open Database"}, "ground_state": {"method": "r²SCAN", "program": "dft", "energy_above_hull_meV_per_atom": 0, "band_gap_eV": 6.51, "magnetic_order": "none"}, "notes_on_the_results": {"notes": ["With 2% less and more volume (steps of 0.02 in ln V), and the shape and atoms relaxed, the pressure changes by +0.91 and −0.83 GPa, which is a bulk modulus of 43.5 GPa. Each 1% of volume changes a by 0.41% and c by 0.19%.", "The r²SCAN gap changes by +72 meV when squeezed and by −76 meV when stretched, so dE/d ln V is −3.71 eV and dE/dP is 85.4 meV per GPa.", "The gap stays direct, so the least direct gap has nearly the same slope."]}, "run_times": {"this_property": ["r²SCAN relaxation in a fixed cell, 5 runs (42 atoms, 81 k-points): from 19 s (2 steps) to 49 s (6 steps) on 16 vCPUs (AMD EPYC), summing to 2.9 min.", "r²SCAN single point with band energies, 3 runs (42 atoms, 3×3×3 k-mesh, bands at 18 k-points): 14 to 16 s each on 16 vCPUs (AMD EPYC), summing to 45 s.", "Together these used 58 vCPU-minutes."]}}